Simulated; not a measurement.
{"material": "amorphous Ca₀.₆Sr₀.₄O₁ on GaN", "family": "amorphous insulators on GaN and silicon carbide", "design": {"channel": "GaN", "host": "Ca", "guest": "Sr", "share": 0.4, "nitrogen": 0}, "what": "one cell of amorphous Ca₀.₆Sr₀.₄O₁", "formula": "Ca33Sr22O55", "method": "Quenched from the melt with the learned potential PET-MAD, which also gave the vibrations, and relaxed with its cell in r²SCAN (our DFT code). The gap with vibrations is from one snapshot, so its difference from the gap at rest is noisy. A gap is at Γ. It passes over one filled level for every 20 anions, and up to as many empty ones that are spread over fewer than ten atoms. Our DFT code is version 0.2.0, and VASP is version 6.6.1, in our patched build r10. PET-MAD gives forces in two ways, as the gradient of its energy and by a quicker direct prediction, which needn't agree with it. This cell was quenched with the gradient, and the glasses in the method's own check against measurements with the direct forces. The optical permittivity is from r²SCAN in VASP.", "check_against_measurements": {"summary": "Barriers for holes were compared with 18 photoemission values from three groups, mostly of simple oxides on GaN. A change of insulator within one group's values was 0.63 eV off, against 1.03 eV for predicting no change, but among the metal oxides alone it was hardly better than predicting no change. Barriers for electrons failed the same check (1.6 eV off, no better than no change), and oxynitrides, the interface's own dipole and the other properties are unchecked.", "properties": {"barrier for holes": {"bar": "missed, with an error in a change of 0.63 eV, where 0.5 was allowed and predicting no change gives 1.03", "least_change_taken_as_resolved": "0.65 eV"}}, "failed": {"barrier for electrons": "an error in a change of 1.63 eV, against a bar of 0.50 and 1.60 for predicting no change"}}, "known_limit": "Against 12 measured cases on GaN and SiC, ten of this method's conduction edges were within about 0.8 eV, as often high as low. MgO's was about 3 eV too low, and that of an oxide of Al and Ti 1.5 eV too high. So a change in the barrier for electrons between insulators was no better than predicting none.", "caveats": ["By our own rule, a cell is partly crystallised if its cations' strongest Bragg peak is over half a perfect crystal's. Glassy ones have 0.15 to 0.4 of it, and some lie between.", "The hybrid's gaps of these glasses can miss those of real films by about 2 eV either way. Silica's is 9.9 eV against a measured 8.9 (Afanas'ev and Stesmans, 2000), and MgO's barriers on GaN are 2.3 eV for holes and 0.1 for electrons, against a measured 1.2 and 2.8 (Supardan and colleagues, 2019)."], "quench_ps": 13.8, "partly_crystallised": false, "density_g_cm3": 3.531, "optical_permittivity_zz": 3.332, "gap_ev": {"r2scan": 2.592, "hse06": 3.534, "dielectric_dependent_pbe0": 4.663, "dielectric_dependent_pbe0_with_vibrations": 4.499}, "cations": {"Ca": {"anions_around": 5.121, "median_bond_angstrom": 2.338}, "Sr": {"anions_around": 5.091, "median_bond_angstrom": 2.503}}, "largest_force_left_ev_angstrom": 0.031, "structure_from_learned_potential": {"lattice_angstrom": [[12.444, 0.0, 0.0], [0.0, 12.444, 0.0], [0.0, 0.0, 12.444]], "sites_fractional": [["Ca", 0.1159, 0.371, 0.7155], ["Sr", 0.596, 0.4391, 0.1786], ["O", 0.1788, 0.3999, 0.1087], ["Sr", 0.7959, 0.4998, 0.0428], ["O", 0.9475, 0.7161, 0.6882], ["Sr", 0.6352, 0.9588, 0.1571], ["O", 0.3254, 0.0878, 0.6739], ["O", 0.2351, 0.8568, 0.0886], ["Sr", 0.5772, 0.5374, 0.8644], ["O", 0.8054, 0.3003, 0.5171], ["Sr", 0.6129, 0.9065, 0.5274], ["O", 0.9693, 0.1181, 0.0118], ["Sr", 0.3527, 0.033, 0.4839], ["Ca", 0.126, 0.0958, 0.3293], ["O", 0.681, 0.6589, 0.9891], ["Ca", 0.6223, 0.2642, 0.5142], ["Sr", 0.3726, 0.706, 0.3916], ["Sr", 0.0269, 0.4689, 0.9449], ["Sr", 0.2992, 0.5355, 0.1702], ["Sr", 0.804, 0.2255, 0.0288], ["Ca", 0.6346, 0.2733, 0.8286], ["O", 0.1355, 0.0405, 0.8485], ["Sr", 0.9116, 0.9097, 0.3709], ["Sr", 0.0917, 0.065, 0.6369], ["O", 0.0482, 0.9809, 0.2216], ["Ca", 0.267, 0.2673, 0.1997], ["O", 0.8528, 0.4768, 0.8576], ["Ca", 0.3852, 0.7423, 0.6654], ["O", 0.9605, 0.4949, 0.382], ["Ca", 0.3095, 0.4933, 0.6005], ["O", 0.6168, 0.3401, 0.3429], ["O", 0.4221, 0.5823, 0.723], ["Sr", 0.9302, 0.6532, 0.2379], ["Ca", 0.8299, 0.7748, 0.0321], ["Ca", 0.5457, 0.6848, 0.108], ["O", 0.241, 0.6709, 0.5508], ["Ca", 0.1457, 0.8245, 0.2446], ["Ca", 0.1275, 0.0001, 0.0344], ["O", 0.9974, 0.8634, 0.017], ["O", 0.3065, 0.159, 0.3489], ["O", 0.4135, 0.6081, 0.0089], ["Sr", 0.5064, 0.046, 0.7459], ["Ca", 0.2546, 0.3268, 0.4326], ["O", 0.4223, 0.3541, 0.2084], ["O", 0.0216, 0.7487, 0.3936], ["Ca", 0.4665, 0.4492, 0.3707], ["Ca", 0.6663, 0.6696, 0.3562], ["O", 0.2471, 0.1431, 0.0731], ["Sr", 0.617, 0.8045, 0.8493], ["O", 0.5361, 0.0761, 0.4545], ["Ca", 0.1473, 0.8389, 0.4928], ["Ca", 0.4942, 0.1942, 0.3197], ["O", 0.8165, 0.8344, 0.8616], ["Ca", 0.9054, 0.9837, 0.111], ["O", 0.7507, 0.5563, 0.2379], ["O", 0.6675, 0.9415, 0.7137], ["Ca", 0.8136, 0.1537, 0.6455], ["O", 0.2808, 0.8788, 0.3602], ["O", 0.5094, 0.6106, 0.2762], ["O", 0.1292, 0.5327, 0.796], ["O", 0.9928, 0.2425, 0.6526], ["Ca", 0.2631, 0.933, 0.7821], ["Ca", 0.7774, 0.015, 0.854], ["O", 0.1574, 0.8739, 0.6617], ["Sr", 0.3592, 0.9768, 0.1805], ["O", 0.1034, 0.2797, 0.3272], ["Sr", 0.0149, 0.8772, 0.8245], ["O", 0.7149, 0.56, 0.4854], ["Ca", 0.132, 0.5725, 0.4227], ["Ca", 0.9935, 0.3258, 0.4823], ["O", 0.4254, 0.3551, 0.517], ["Sr", 0.4809, 0.23, 0.0468], ["Sr", 0.8068, 0.3965, 0.6971], ["O", 0.0642, 0.0034, 0.4638], ["O", 0.1433, 0.4211, 0.5394], ["Ca", 0.8208, 0.8535, 0.6703], ["O", 0.9114, 0.0124, 0.7182], ["Ca", 0.1282, 0.6879, 0.7101], ["Ca", 0.0793, 0.2502, 0.0541], ["O", 0.4296, 0.8602, 0.8032], ["Ca", 0.1067, 0.725, 0.024], ["O", 0.7421, 0.0361, 0.0291], ["Ca", 0.4394, 0.2817, 0.6826], ["O", 0.2934, 0.5045, 0.3719], ["O", 0.9314, 0.3607, 0.1003], ["O", 0.6388, 0.3535, 0.0087], ["O", 0.0964, 0.2938, 0.8831], ["Ca", 0.3571, 0.7866, 0.9687], ["O", 0.5036, 0.7426, 0.5239], ["O", 0.4681, 0.2011, 0.8592], ["Ca", 0.9857, 0.1631, 0.834], ["O", 0.8065, 0.8431, 0.2073], ["O", 0.6244, 0.1836, 0.6701], ["O", 0.4938, 0.8503, 0.086], ["O", 0.7803, 0.8212, 0.4882], ["Sr", 0.3028, 0.5163, 0.864], ["O", 0.9407, 0.6326, 0.0337], ["O", 0.6137, 0.4141, 0.7173], ["Ca", 0.8397, 0.6506, 0.8222], ["O", 0.201, 0.7602, 0.8666], ["O", 0.1318, 0.6414, 0.2049], ["Ca", 0.7776, 0.4299, 0.3799], ["O", 0.68, 0.6614, 0.7414], ["Sr", 0.8869, 0.6548, 0.5151], ["O", 0.8027, 0.2038, 0.827], ["Ca", 0.0418, 0.4199, 0.2286], ["O", 0.2959, 0.3625, 0.7411], ["Sr", 0.2649, 0.1935, 0.8595], ["Ca", 0.5909, 0.5806, 0.6157], ["O", 0.5095, 0.0991, 0.1754]]}, "structure_after_r2scan": {"lattice_angstrom": [[12.509, -0.261, 0.181], [-0.261, 12.424, 0.419], [0.181, 0.419, 12.521]], "sites_fractional": [["Ca", 0.1254, 0.3542, 0.7027], ["Sr", 0.6002, 0.4287, 0.1814], ["O", 0.1969, 0.3986, 0.0959], ["Sr", 0.7942, 0.4885, 0.037], ["O", 0.9474, 0.7351, 0.7027], ["Sr", 0.6283, 0.9418, 0.1685], ["O", 0.3318, 0.1019, 0.6905], ["O", 0.234, 0.8509, 0.0767], ["Sr", 0.549, 0.5596, 0.858], ["O", 0.819, 0.2939, 0.5075], ["Sr", 0.6134, 0.9014, 0.5509], ["O", 0.9809, 0.1077, 0.0238], ["Sr", 0.3461, 0.0339, 0.515], ["Ca", 0.1344, 0.0915, 0.3293], ["O", 0.6725, 0.6436, 0.987], ["Ca", 0.6495, 0.224, 0.4983], ["Sr", 0.374, 0.7047, 0.3875], ["Sr", 0.9898, 0.4538, 0.8916], ["Sr", 0.2995, 0.5376, 0.1664], ["Sr", 0.8134, 0.211, 0.0436], ["Ca", 0.6629, 0.3049, 0.8439], ["O", 0.1348, 0.029, 0.8518], ["Sr", 0.9187, 0.9128, 0.3798], ["Sr", 0.0885, 0.0531, 0.6399], ["O", 0.0502, 0.9742, 0.2284], ["Ca", 0.2698, 0.2647, 0.2003], ["O", 0.8088, 0.4666, 0.828], ["Ca", 0.3676, 0.7586, 0.6597], ["O", 0.9646, 0.481, 0.3663], ["Ca", 0.2981, 0.5045, 0.6088], ["O", 0.6173, 0.3344, 0.3532], ["O", 0.4046, 0.5972, 0.7268], ["Sr", 0.9322, 0.6454, 0.2514], ["Ca", 0.8188, 0.7534, 0.0426], ["Ca", 0.5366, 0.6801, 0.0979], ["O", 0.2279, 0.6693, 0.5408], ["Ca", 0.1353, 0.8141, 0.2291], ["Ca", 0.1315, 0.9999, 0.0378], ["O", 0.9929, 0.8381, 0.0502], ["O", 0.3063, 0.1607, 0.3666], ["O", 0.4041, 0.6107, 0.0008], ["Sr", 0.5209, 0.0808, 0.7367], ["Ca", 0.2601, 0.3331, 0.4315], ["O", 0.4276, 0.3467, 0.2181], ["O", 0.0132, 0.7433, 0.3953], ["Ca", 0.4704, 0.4526, 0.3728], ["Ca", 0.6811, 0.6683, 0.3279], ["O", 0.2581, 0.1372, 0.0784], ["Sr", 0.6054, 0.8208, 0.8568], ["O", 0.5378, 0.0755, 0.4863], ["Ca", 0.1549, 0.8341, 0.4789], ["Ca", 0.4866, 0.1869, 0.3265], ["O", 0.8076, 0.8344, 0.8813], ["Ca", 0.9074, 0.9661, 0.1234], ["O", 0.7597, 0.5449, 0.2277], ["O", 0.6732, 0.9691, 0.7303], ["Ca", 0.8305, 0.1695, 0.6688], ["O", 0.273, 0.8626, 0.3352], ["O", 0.5196, 0.614, 0.271], ["O", 0.1253, 0.5221, 0.7637], ["O", 0.0082, 0.2255, 0.6478], ["Ca", 0.2691, 0.9408, 0.7806], ["Ca", 0.7778, 0.015, 0.8748], ["O", 0.2283, 0.8869, 0.6256], ["Sr", 0.3571, 0.9645, 0.1707], ["O", 0.1109, 0.2772, 0.3148], ["Sr", 0.0048, 0.8645, 0.8519], ["O", 0.7212, 0.5635, 0.487], ["Ca", 0.1298, 0.5652, 0.4189], ["Ca", 0.0003, 0.3177, 0.4723], ["O", 0.4093, 0.3872, 0.5259], ["Sr", 0.4869, 0.218, 0.051], ["Sr", 0.7567, 0.4235, 0.646], ["O", 0.0657, 0.9962, 0.4682], ["O", 0.1446, 0.4148, 0.5298], ["Ca", 0.8175, 0.8692, 0.69], ["O", 0.918, 0.0124, 0.7406], ["Ca", 0.1232, 0.6895, 0.7063], ["Ca", 0.0878, 0.2557, 0.0487], ["O", 0.4291, 0.8673, 0.796], ["Ca", 0.0965, 0.7018, 0.02], ["O", 0.7517, 0.0234, 0.0528], ["Ca", 0.4634, 0.3263, 0.6872], ["O", 0.2954, 0.5143, 0.3588], ["O", 0.9416, 0.3623, 0.0804], ["O", 0.653, 0.3332, 0.0292], ["O", 0.1002, 0.2914, 0.8772], ["Ca", 0.3481, 0.784, 0.9574], ["O", 0.4935, 0.7517, 0.5229], ["O", 0.486, 0.2168, 0.8629], ["Ca", 0.9952, 0.1502, 0.8446], ["O", 0.7835, 0.8101, 0.2256], ["O", 0.6485, 0.2369, 0.6717], ["O", 0.4975, 0.8482, 0.0651], ["O", 0.7894, 0.8466, 0.5125], ["Sr", 0.2777, 0.5031, 0.8716], ["O", 0.9314, 0.6243, 0.9805], ["O", 0.59, 0.4482, 0.7232], ["Ca", 0.8157, 0.6516, 0.8259], ["O", 0.1875, 0.7567, 0.8589], ["O", 0.1167, 0.623, 0.1932], ["Ca", 0.7834, 0.431, 0.3781], ["O", 0.6703, 0.6993, 0.7279], ["Sr", 0.8754, 0.6796, 0.5363], ["O", 0.8114, 0.1968, 0.8496], ["Ca", 0.0502, 0.4233, 0.21], ["O", 0.301, 0.3664, 0.7498], ["Sr", 0.2794, 0.1951, 0.8535], ["Ca", 0.576, 0.6097, 0.6116], ["O", 0.5113, 0.0851, 0.1929]]}, "run_times": ["r²SCAN and HSE06 on the channel's crystal in our DFT code (4 atoms): 11 s on 16 vCPUs (Intel Xeon).", "melt and quench of the insulator on the channel with PET-MAD, 10 runs (287 atoms): 620 to 2,067 s each on 16 vCPUs (AMD EPYC, Intel Xeon).", "r²SCAN relaxation of the stack in our DFT code, 10 runs (377 atoms): 573 to 1,447 s each on 16 vCPUs (AMD EPYC, Intel Xeon).", "melt, quench and vibrations of the glass with PET-MAD, on its energy's gradient, 6 runs (110 atoms): 2,946 to 3,278 s each on 4 vCPUs (AMD EPYC).", "r²SCAN relaxation of the glass in our DFT code, 6 runs (110 atoms): 135 to 673 s each on 16 vCPUs (AMD EPYC, Intel Xeon).", "levels of the glass in our DFT code, once with HSE06 and twice with dielectric-dependent PBE0, 6 runs (110 atoms): 306 to 727 s each on 16 vCPUs (AMD EPYC, Intel Xeon)."]}